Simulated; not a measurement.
{"material": "amorphous SiO₂/largely crystalline HfO₂ with an oxide layer of 75% Nb and 25% Th", "family": "dipole layers between amorphous silica and largely crystalline hafnia", "design": {"dopant": "Nb", "codopant": "Th", "share": 25}, "added_cations_1e14_per_cm2": {"Nb": 5.44, "Th": 1.81}, "method": "Learned potentials made this structure. NEP89 quenched the two films, and PET-MAD relaxed them, and then, with every mass set to 25 u, melted the middle of the stack at 5000 K, held it at 3200 K for 4.5 ps, cooled it to 1400 K in 9 ps and then to 100 K, and relaxed it. r²SCAN at 500 eV (PAW, Γ point, dipole correction) then relaxed it for up to 12 steps, towards 0.12 eV/Å. Atoms tagged 0 stayed where the potentials put them, and those tagged 2 moved as one body. The undoped stacks' and crystalline oxides' values were calculated beforehand in the DFT code, with the same PAW files. A threshold shift is the vacuum step of a blank, which is the same stack with a layer of HfO₂, less this stack's.", "check_against_measurements": "This method missed its check: for six elements, differences between mean shifts were 0.32 V off, where 0.25 was allowed and predicting no change gives 0.44. That supports a large change's direction, and not its size. The other quantities are unchecked. No measured shift was compared for Nb. No measured shift was compared for Th.", "limits": "There is no silicon channel, gate metal or fixed charge, and the layer was put at the interface by hand. The potentials have no explicit long-range electrostatics. PET-MAD's energies favour large dipoles more than r²SCAN's do, so it probably exaggerates differences between layers. The slab's free faces can set its gap. The melt's height is fixed by an assumed volume for each oxide, which the added thickness mostly repeats.", "note": "This is one small glass. Its step scatters from glass to glass by 0.6 to 1.2 V, depending on the layer, so only the mean of many is a prediction. A state's shares are as the DFT code divides it among the atoms, and another division would give other shares.", "zero_of_the_shifts": "The blank only adds HfO₂ to HfO₂, which should shift nothing, yet its vacuum step lies 0.26 ± 0.05 V from that of the stack with no layer, for an unknown cause. So the zero of these shifts is unsure by about that much, and those from the blank were mostly more negative than the measured ones. This layer's mean shift is negative from the blank and positive from the stack with no layer, so the calculation doesn't show which way it moves a threshold.", "threshold_shift_of_all_cells_V": {"mean": -0.131, "standard_error": 0.058, "cells": 126, "mean_from_the_stack_with_no_layer": 0.15}, "r2SCAN": {"vacuum_step_hafnia_less_silica_eV": -0.997, "slab_gap_eV": 3.328, "highest_filled_state_shares": {"O": 0.95, "Si": 0.0, "Hf": 0.04, "Th": 0.0, "Nb": 0.0}, "lowest_empty_state_shares": {"O": 0.34, "Si": 0.02, "Hf": 0.02, "Th": 0.02, "Nb": 0.61}, "threshold_shift_V": 0.223, "largest_force_left_eV_per_angstrom": 0.091, "dopants": {"Nb": {"effective_coordination_number": 4.6, "oxygen_bond_angstrom": 1.916, "share_of_its_oxygens_on_Si": 0.44, "share_of_its_oxygens_on_Hf": 0.33}, "Th": {"effective_coordination_number": 6.4, "oxygen_bond_angstrom": 2.36, "share_of_its_oxygens_on_Si": 0.21, "share_of_its_oxygens_on_Hf": 0.5}}, "Si_O_Si_bridges": 41, "oxygens_on_one_Si": 14, "O_O_bonds": 0}, "structure_from_the_learned_potentials": {"cell_angstrom": [10.5, 10.5, 30.0], "elements": "O O O O O O Si O O O O Si O Si O O O O O O Si Si O O O Si O O Si Si O O Si O O O Si Si O O O Si O Si O Si O O O O O Si Si Si O O Si Si O Si O Si O Si O O O Si O O O Si O O O Hf O O O Hf Hf Hf O O O Hf Hf O O O O O O O O O O O Hf O O Hf O Hf O Hf O O Hf Hf O O Hf O O Hf Hf Hf O O O O O Hf Hf Hf O O O O O O Hf O O O Hf Hf O O Hf Hf O O Th O O O Nb O Nb O O Nb O O O O O Nb O Nb O O O O O O O Th Nb", "tags": "100011010110110101000100011010111101001101001011100110001101101100100010121122221211212212122221111112212112212121122112222121111212211211122212111111111111111111111111111", "positions_angstrom": [[9.781, 6.569, 14.5], [0.661, 9.747, 8.301], [6.392, 0.08, 6.036], [7.056, 6.276, 7.926], [8.548, 4.153, 14.942], [6.622, 4.489, 9.878], [3.548, 4.322, 8.547], [0.528, 0.599, 13.318], [1.014, 5.761, 5.678], [7.305, 10.231, 13.507], [3.6, 9.262, 12.818], [2.032, 4.522, 5.977], [3.812, 6.956, 11.714], [6.379, 9.515, 10.08], [0.21, 8.219, 6.183], [8.597, 2.173, 9.591], [8.786, 9.761, 7.025], [3.643, 5.413, 9.705], [6.623, 9.384, 8.45], [3.448, 2.837, 9.195], [7.683, 5.137, 8.856], [3.646, 8.528, 11.336], [4.848, 4.446, 7.578], [6.923, 8.059, 6.1], [3.56, 4.6, 5.325], [10.32, 6.065, 9.638], [4.986, 4.54, 11.86], [0.083, 6.417, 8.089], [1.662, 10.011, 9.594], [8.781, 2.547, 8.05], [7.248, 8.702, 11.217], [2.433, 4.658, 11.936], [2.75, 8.888, 14.157], [2.284, 8.772, 10.469], [0.452, 0.403, 5.922], [0.554, 2.739, 11.814], [10.4, 6.648, 6.479], [6.131, 1.59, 6.603], [0.598, 4.689, 10.033], [7.569, 4.035, 20.798], [1.228, 3.154, 5.528], [0.898, 4.274, 11.584], [7.602, 1.926, 7.162], [0.953, 1.858, 6.489], [0.245, 7.162, 10.785], [5.069, 4.354, 5.971], [8.734, 5.88, 9.849], [4.866, 9.08, 10.441], [7.037, 2.736, 11.736], [2.431, 1.623, 7.098], [10.278, 2.245, 7.543], [0.128, 1.174, 11.887], [7.816, 1.6, 10.887], [3.51, 1.493, 8.29], [5.62, 2.829, 5.651], [5.017, 1.381, 7.756], [9.92, 6.599, 16.172], [6.528, 4.247, 11.488], [8.871, 6.285, 5.993], [3.728, 5.391, 11.32], [0.847, 0.434, 10.633], [7.275, 6.494, 6.334], [9.018, 0.984, 11.758], [7.672, 8.801, 12.806], [2.263, 4.556, 7.589], [8.531, 4.134, 7.918], [6.68, 0.569, 10.41], [10.399, 9.663, 6.855], [6.222, 5.468, 5.579], [3.064, 0.186, 9.1], [3.996, 6.813, 17.5], [7.186, 9.444, 6.915], [5.754, 1.942, 19.122], [3.988, 10.256, 24.663], [7.148, 7.64, 13.81], [9.193, 8.179, 20.509], [9.224, 2.61, 22.661], [7.484, 7.816, 24.617], [7.49, 10.259, 24.666], [5.735, 3.857, 24.245], [5.668, 3.178, 20.698], [7.487, 1.199, 23.14], [2.18, 1.323, 19.129], [7.571, 1.465, 20.966], [3.986, 2.564, 24.612], [0.365, 0.296, 19.091], [3.99, 6.444, 23.14], [9.237, 0.08, 22.852], [3.516, 8.031, 15.352], [3.984, 5.007, 24.671], [0.647, 7.685, 16.486], [2.23, 2.603, 22.66], [0.49, 5.003, 24.675], [9.232, 7.857, 22.66], [5.739, 0.081, 22.848], [5.656, 4.895, 19.568], [7.462, 6.747, 20.983], [6.07, 2.117, 15.247], [2.135, 2.81, 20.54], [7.435, 9.28, 20.783], [0.555, 6.712, 21.022], [5.74, 9.109, 24.238], [5.733, 2.607, 22.657], [3.767, 5.293, 19.022], [7.485, 5.008, 24.675], [9.251, 2.869, 20.616], [0.459, 4.018, 20.869], [0.48, 2.561, 24.616], [9.234, 3.858, 24.25], [5.813, 8.153, 20.389], [5.739, 5.328, 22.856], [8.296, 6.813, 16.377], [7.487, 6.447, 23.145], [3.906, 9.266, 20.518], [9.273, 6.769, 19.109], [2.241, 9.106, 24.238], [0.491, 6.441, 23.143], [7.494, 0.347, 19.257], [3.966, 6.712, 20.74], [2.246, 7.853, 22.653], [7.48, 2.565, 24.618], [3.994, 7.814, 24.611], [9.238, 5.331, 22.863], [2.306, 8.038, 20.576], [3.987, 1.195, 23.138], [0.409, 5.458, 19.346], [0.662, 9.21, 20.357], [0.398, 1.436, 20.991], [2.03, 4.236, 18.935], [0.496, 7.812, 24.61], [5.787, 9.753, 18.93], [2.239, 5.325, 22.853], [9.238, 9.11, 24.243], [4.023, 1.486, 20.984], [2.707, 9.368, 18.146], [0.488, 10.252, 24.669], [7.565, 5.443, 19.237], [4.077, 0.429, 19.191], [3.78, 3.983, 20.725], [2.235, 0.077, 22.849], [0.486, 1.193, 23.142], [2.236, 3.857, 24.246], [0.394, 0.175, 17.077], [5.74, 7.856, 22.653], [9.17, 3.154, 16.868], [6.446, 9.59, 15.986], [2.136, 10.07, 15.048], [9.1, 9.637, 19.01], [7.2, 0.612, 15.262], [9.34, 1.688, 18.928], [0.562, 0.78, 15.296], [6.432, 7.175, 18.642], [4.343, 1.191, 17.264], [0.081, 7.171, 12.708], [0.814, 2.492, 15.675], [1.586, 7.88, 13.516], [7.423, 5.19, 12.454], [9.062, 1.096, 15.258], [4.42, 3.987, 17.484], [5.554, 2.577, 17.142], [7.188, 3.984, 17.583], [2.463, 7.924, 17.107], [1.949, 6.877, 18.828], [10.417, 5.279, 16.971], [9.307, 8.538, 12.732], [0.006, 5.246, 12.534], [6.176, 5.595, 15.156], [7.358, 1.231, 17.245], [9.315, 4.225, 19.0], [6.038, 7.485, 16.414], [7.756, 5.664, 14.267]]}, "structure_after_r2SCAN": {"cell_angstrom": [10.5, 10.5, 30.0], "elements": "O O O O O O Si O O O O Si O Si O O O O O O Si Si O O O Si O O Si Si O O Si O O O Si Si O O O Si O Si O Si O O O O O Si Si Si O O Si Si O Si O Si O Si O O O Si O O O Si O O O Hf O O O Hf Hf Hf O O O Hf Hf O O O O O O O O O O O Hf O O Hf O Hf O Hf O O Hf Hf O O Hf O O Hf Hf Hf O O O O O Hf Hf Hf O O O O O O Hf O O O Hf Hf O O Hf Hf O O Th O O O Nb O Nb O O Nb O O O O O Nb O Nb O O O O O O O Th Nb", "tags": "100011010110110101000100011010111101001101001011100110001101101100100010121122221211212212122221111112212112212121122112222121111212211211122212111111111111111111111111111", "positions_angstrom": [[9.654, 6.449, 14.357], [0.661, 9.747, 8.301], [6.392, 0.08, 6.036], [7.056, 6.276, 7.926], [8.395, 3.993, 14.717], [6.588, 4.452, 9.809], [3.548, 4.322, 8.547], [0.546, 0.444, 13.19], [1.014, 5.761, 5.678], [7.184, 10.117, 13.259], [3.567, 9.268, 12.734], [2.032, 4.522, 5.977], [3.766, 6.925, 11.72], [6.353, 9.455, 10.051], [0.21, 8.219, 6.183], [8.566, 2.134, 9.575], [8.786, 9.761, 7.025], [3.623, 5.422, 9.693], [6.623, 9.384, 8.45], [3.448, 2.837, 9.195], [7.683, 5.137, 8.856], [3.617, 8.485, 11.283], [4.848, 4.446, 7.578], [6.923, 8.059, 6.1], [3.56, 4.6, 5.325], [10.324, 6.004, 9.616], [4.956, 4.504, 11.819], [0.083, 6.417, 8.089], [1.664, 9.999, 9.57], [8.781, 2.547, 8.05], [7.243, 8.546, 11.069], [2.41, 4.599, 11.897], [2.7, 8.833, 14.033], [2.261, 8.74, 10.418], [0.452, 0.403, 5.922], [0.539, 2.682, 11.8], [10.4, 6.648, 6.479], [6.131, 1.59, 6.603], [0.589, 4.612, 9.973], [7.351, 3.823, 20.51], [1.228, 3.154, 5.528], [0.88, 4.209, 11.531], [7.602, 1.926, 7.162], [0.953, 1.858, 6.489], [0.273, 7.106, 10.734], [5.069, 4.354, 5.971], [8.738, 5.846, 9.852], [4.841, 9.01, 10.389], [6.967, 2.686, 11.678], [2.431, 1.623, 7.098], [10.278, 2.245, 7.543], [0.1, 1.125, 11.823], [7.778, 1.55, 10.866], [3.51, 1.493, 8.29], [5.62, 2.829, 5.651], [5.017, 1.381, 7.756], [9.756, 6.451, 16.018], [6.483, 4.198, 11.409], [8.871, 6.285, 5.993], [3.696, 5.364, 11.308], [0.815, 0.435, 10.554], [7.275, 6.494, 6.334], [8.99, 0.956, 11.735], [7.613, 8.67, 12.662], [2.263, 4.556, 7.589], [8.531, 4.134, 7.918], [6.652, 0.493, 10.431], [10.399, 9.663, 6.855], [6.222, 5.468, 5.579], [3.064, 0.186, 9.1], [3.816, 6.605, 17.228], [7.186, 9.444, 6.915], [5.573, 1.741, 18.824], [3.794, 10.046, 24.352], [7.058, 7.531, 13.659], [8.994, 7.977, 20.209], [9.03, 2.399, 22.351], [7.29, 7.606, 24.307], [7.296, 10.048, 24.355], [5.541, 3.647, 23.935], [5.444, 2.979, 20.396], [7.292, 0.988, 22.83], [1.98, 1.114, 18.824], [7.387, 1.25, 20.664], [3.791, 2.353, 24.302], [0.165, 0.083, 18.837], [3.796, 6.233, 22.829], [9.043, -0.131, 22.541], [3.471, 7.906, 15.161], [3.79, 4.796, 24.36], [0.465, 7.543, 16.31], [2.036, 2.393, 22.349], [0.296, 4.793, 24.364], [9.038, 7.647, 22.349], [5.545, -0.13, 22.537], [5.439, 4.698, 19.282], [7.269, 6.543, 20.692], [5.907, 1.972, 14.958], [1.93, 2.609, 20.232], [7.231, 9.08, 20.478], [0.364, 6.511, 20.718], [5.545, 8.898, 23.927], [5.539, 2.396, 22.346], [3.557, 5.076, 18.711], [7.291, 4.798, 24.364], [9.041, 2.67, 20.32], [0.254, 3.812, 20.575], [0.286, 2.351, 24.305], [9.04, 3.648, 23.939], [5.601, 7.964, 20.112], [5.544, 5.117, 22.545], [8.125, 6.629, 16.186], [7.293, 6.236, 22.834], [3.723, 9.088, 20.255], [9.073, 6.578, 18.815], [2.046, 8.895, 23.927], [0.297, 6.23, 22.832], [7.289, 0.146, 18.96], [3.776, 6.522, 20.451], [2.052, 7.642, 22.342], [7.285, 2.355, 24.307], [3.8, 7.604, 24.3], [9.044, 5.121, 22.552], [2.133, 7.842, 20.279], [3.792, 0.984, 22.827], [0.214, 5.259, 19.063], [0.467, 8.996, 20.067], [0.198, 1.231, 20.693], [1.814, 4.018, 18.634], [0.301, 7.601, 24.299], [5.586, 9.546, 18.616], [2.044, 5.115, 22.542], [9.044, 8.9, 23.932], [3.833, 1.303, 20.672], [2.574, 9.152, 17.926], [0.294, 10.042, 24.358], [7.344, 5.242, 18.971], [3.89, 0.239, 18.887], [3.559, 3.794, 20.427], [2.041, -0.133, 22.538], [0.292, 0.983, 22.832], [2.042, 3.647, 23.935], [0.208, -0.136, 16.843], [5.545, 7.646, 22.342], [8.979, 2.971, 16.629], [6.304, 9.466, 15.712], [2.077, 9.946, 14.993], [8.895, 9.44, 18.724], [7.057, 0.483, 15.003], [9.153, 1.494, 18.627], [0.446, 0.624, 15.151], [6.226, 6.984, 18.384], [4.182, 0.989, 16.964], [0.029, 7.094, 12.635], [0.653, 2.321, 15.619], [1.538, 7.828, 13.398], [7.418, 5.164, 12.294], [8.944, 0.922, 15.032], [4.194, 3.78, 17.185], [5.366, 2.408, 16.837], [6.968, 3.774, 17.32], [2.302, 7.741, 16.855], [1.776, 6.665, 18.544], [10.262, 5.11, 16.76], [9.251, 8.452, 12.638], [-0.035, 5.174, 12.451], [6.016, 5.476, 14.951], [7.188, 1.084, 16.958], [9.098, 4.041, 18.728], [5.846, 7.376, 16.191], [7.638, 5.558, 14.139]]}, "run_times": ["melt and quench of 2 cells with the learned potential PET-MAD, 64 runs (171 atoms): 2,318 to 5,538 s each on 4 vCPUs (AMD EPYC, Intel Xeon).", "r²SCAN relaxation, 128 runs (171 atoms): 137 to 704 s each on 16 vCPUs (AMD EPYC, Intel Xeon).", "HSE06 single point, 4 runs (171 atoms): 494 to 1,164 s each on 16 vCPUs (AMD EPYC, Intel Xeon)."]}